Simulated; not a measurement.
{"formula": "Cs4Ru2OCl10", "space_group": "Pbca", "property": "electric field gradients and quadrupole couplings", "method": {"name": "r²SCAN+rVV10", "program": "dft", "known_error": "In our tests on 74 crystals, 83 quadrupole couplings of various elements lay typically 10% from the measured ones, and within 25% four times in five, though small ones can be far off."}, "notes": ["The gradients are for atoms at rest. Vzz is the tensor's principal value of largest size. A coupling is the size of eQVzz/h, for the isotope's tabulated quadrupole moment Q (Stone, IAEA, INDC(NDS)-0833, 2021). A site's number counts its element's sites in the structure's order."], "caution": "Some of these results are doubtful; see the notes after them.", "values": {"sites": {"Cs1": {"Vzz_1e21_V_per_m2": -6.26, "asymmetry": 0.83, "isotope": "133Cs", "quadrupole_coupling_size_MHz": 0.519, "highest_NQR_line_MHz": 0.103}, "Cs2": {"Vzz_1e21_V_per_m2": 5.69, "asymmetry": 0.18, "isotope": "133Cs", "quadrupole_coupling_size_MHz": 0.472, "highest_NQR_line_MHz": 0.101}, "Ru": {"Vzz_1e21_V_per_m2": 10.0, "asymmetry": 0.14, "isotope": "101Ru", "quadrupole_coupling_size_MHz": 112, "highest_NQR_line_MHz": 33.4}, "O": {"Vzz_1e21_V_per_m2": -0.82, "asymmetry": 0.22, "isotope": "17O", "quadrupole_coupling_size_MHz": 0.509, "highest_NQR_line_MHz": 0.151}, "Cl1": {"Vzz_1e21_V_per_m2": 18.9, "asymmetry": 0.02, "Vzz_axis": "towards a neighbouring Ru", "isotope": "35Cl", "quadrupole_coupling_size_MHz": 37.3, "highest_NQR_line_MHz": 18.7}, "Cl2": {"Vzz_1e21_V_per_m2": 18.8, "asymmetry": 0.04, "Vzz_axis": "towards a neighbouring Ru", "isotope": "35Cl", "quadrupole_coupling_size_MHz": 37.1, "highest_NQR_line_MHz": 18.6}, "Cl3": {"Vzz_1e21_V_per_m2": 15.1, "asymmetry": 0.08, "Vzz_axis": "towards a neighbouring Ru", "isotope": "35Cl", "quadrupole_coupling_size_MHz": 29.8, "highest_NQR_line_MHz": 14.9}, "Cl4": {"Vzz_1e21_V_per_m2": 19.0, "asymmetry": 0.03, "Vzz_axis": "towards a neighbouring Ru", "isotope": "35Cl", "quadrupole_coupling_size_MHz": 37.5, "highest_NQR_line_MHz": 18.8}, "Cl5": {"Vzz_1e21_V_per_m2": 19.9, "asymmetry": 0.04, "Vzz_axis": "towards a neighbouring Ru", "isotope": "35Cl", "quadrupole_coupling_size_MHz": 39.4, "highest_NQR_line_MHz": 19.7}}}, "structure": {"cell": {"a": 11.454, "b": 13.817, "c": 12.507}, "sites": [["Cs", "8c", 0.0197, 0.1455, 0.2766], ["Cs", "8c", 0.2122, 0.6378, 0.8966], ["Ru", "8c", 0.0909, 0.5916, 0.5557], ["O", "4a", 0, 0, 0], ["Cl", "8c", 0.0179, 0.0965, 0.7817], ["Cl", "8c", 0.0281, 0.2187, 0.0128], ["Cl", "8c", 0.2086, 0.7146, 0.6297], ["Cl", "8c", 0.2101, 0.6033, 0.4006], ["Cl", "8c", 0.2251, 0.0185, 0.1338]], "relaxed_in": "r²SCAN+rVV10", "starting_structure": "a measured one from the Crystallography Open Database"}, "ground_state": {"method": "r²SCAN+rVV10", "program": "dft", "energy_above_hull_meV_per_atom": 28, "magnetic_order": "none"}, "notes_on_the_results": {"notes": ["By Löwdin's projections, Cl1's p orbital along the axis of Vzz holds 1.60 electrons, and the two across it 1.88 each on average; Cl4's p orbital along the axis of Vzz holds 1.60 electrons, and the two across it 1.89 each on average; Cl5's p orbital along the axis of Vzz holds 1.59 electrons, and the two across it 1.90 each on average. These counts move charge from anions to cations, so they compare only between sites with like neighbours, and to about 0.03 electron. In our tests such counts followed large changes of a gradient, but not always those of about 10%.", "Where the asymmetry is near 1, Vzz's sign and axis say little.", "The remaining notes are on the crystal's structure and ground state.", "At its size, the gap in r²SCAN+rVV10 is typically 20 to 40% too narrow, by our tests, and can be under half the real one."]}, "run_times": {"this_property": ["r²SCAN+rVV10 single point with electric field gradients (68 atoms, 24 k-points): 1.8 min on 16 vCPUs (Intel Xeon).", "r²SCAN+rVV10 single point (68 atoms, 24 k-points): 2.7 min on 16 vCPUs (Intel Xeon).", "Together these used 71 vCPU-minutes."]}}